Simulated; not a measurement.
{"formula": "CdZnGe2P4", "space_group": "I-4", "property": "shifts of the vibrations at Γ with pressure", "method": {"name": "harmonic modes at Γ, from force constants by perturbation theory in r²SCAN, in cells with 2% less and more volume, with the shape and atoms relaxed", "program": "The DFT code, with our own scripts for the modes and their slopes", "known_error": "In our tests on 14 insulators without moments, half of 62 measured slopes, all under 10 cm⁻¹ per GPa, were met within 0.4, and nine in ten within 1.1."}, "notes": ["A Grüneisen parameter is −d ln ν/d ln V, and a slope is that times the frequency over the bulk modulus, both at zero pressure and 0 K.", "In our tests, two codes' Grüneisen parameters differed by up to 0.15 for lines above 170 cm⁻¹, and mostly by up to 0.4 for those from 90 to 150, and none under 90 was compared. For a line near 90 cm⁻¹ that pressure softens fast, they were −5.9 and −4.4.", "Polar modes are taken at their transverse frequencies.", "The remaining notes are on the crystal's structure and ground state.", "The gap in r²SCAN is typically 20 to 30% too narrow, by our tests."], "values": {"highest_mode_slope_cm-1_per_GPa": 6.8, "highest_mode_gruneisen_parameter": 1.36, "least_gruneisen_parameter_of_modes_from_50_cm-1": -0.8, "modes": [{"frequency_cm-1": 80, "symmetry": "E", "allowed_in": "Raman and infrared", "gruneisen_parameter": -0.8, "slope_cm-1_per_GPa": -0.8, "kinetic_energy_and_motion": "Cd 45%, Zn 26%, P 17%"}, {"frequency_cm-1": 95, "symmetry": "B", "allowed_in": "Raman and infrared", "gruneisen_parameter": 0.5, "slope_cm-1_per_GPa": 0.6, "kinetic_energy_and_motion": "Cd 61%, Ge 26%"}, {"frequency_cm-1": 116, "symmetry": "B", "allowed_in": "Raman and infrared", "gruneisen_parameter": 0.5, "slope_cm-1_per_GPa": 0.7, "kinetic_energy_and_motion": "Zn 60%, Ge 30%"}, {"frequency_cm-1": 134, "symmetry": "E", "allowed_in": "Raman and infrared", "gruneisen_parameter": 0.3, "slope_cm-1_per_GPa": 0.5, "kinetic_energy_and_motion": "Ge 55%, Zn 20%, P 17%"}, {"frequency_cm-1": 190, "symmetry": "E", "allowed_in": "Raman and infrared", "gruneisen_parameter": 1.26, "slope_cm-1_per_GPa": 3.1, "kinetic_energy_and_motion": "Ge 51%, Zn 29%"}, {"frequency_cm-1": 233, "symmetry": "B", "allowed_in": "Raman and infrared", "gruneisen_parameter": 0.85, "slope_cm-1_per_GPa": 2.5, "kinetic_energy_and_motion": "Ge 74%"}, {"frequency_cm-1": 305, "symmetry": "E", "allowed_in": "Raman and infrared", "gruneisen_parameter": 1.47, "slope_cm-1_per_GPa": 5.7, "kinetic_energy_and_motion": "P 84%; stretches Zn–P"}, {"frequency_cm-1": 308, "symmetry": "A", "allowed_in": "Raman", "gruneisen_parameter": 1.34, "slope_cm-1_per_GPa": 5.3, "kinetic_energy_and_motion": "P 100%; stretches Zn–P"}, {"frequency_cm-1": 312, "symmetry": "B", "allowed_in": "Raman and infrared", "gruneisen_parameter": 1.16, "slope_cm-1_per_GPa": 4.6, "kinetic_energy_and_motion": "P 78%"}, {"frequency_cm-1": 320, "symmetry": "A", "allowed_in": "Raman", "gruneisen_parameter": 1.15, "slope_cm-1_per_GPa": 4.7, "kinetic_energy_and_motion": "P 100%"}, {"frequency_cm-1": 350, "symmetry": "E", "allowed_in": "Raman and infrared", "gruneisen_parameter": 1.36, "slope_cm-1_per_GPa": 6.0, "kinetic_energy_and_motion": "P 71%, Ge 26%; stretches Ge–P"}, {"frequency_cm-1": 354, "symmetry": "A", "allowed_in": "Raman", "gruneisen_parameter": 1.36, "slope_cm-1_per_GPa": 6.1, "kinetic_energy_and_motion": "P 100%; stretches Ge–P"}, {"frequency_cm-1": 366, "symmetry": "B", "allowed_in": "Raman and infrared", "gruneisen_parameter": 1.37, "slope_cm-1_per_GPa": 6.4, "kinetic_energy_and_motion": "P 87%; stretches Ge–P"}, {"frequency_cm-1": 371, "symmetry": "E", "allowed_in": "Raman and infrared", "gruneisen_parameter": 1.45, "slope_cm-1_per_GPa": 6.8, "kinetic_energy_and_motion": "P 77%, Ge 23%; stretches Ge–P"}, {"frequency_cm-1": 391, "symmetry": "B", "allowed_in": "Raman and infrared", "gruneisen_parameter": 1.36, "slope_cm-1_per_GPa": 6.8, "kinetic_energy_and_motion": "P 81%, Ge 18%; stretches Ge–P"}], "bulk_modulus_GPa": 79, "percent_change_of_axes_for_1_percent_of_volume": {"a": 0.34, "c": 0.33}}, "structure": {"cell": {"a": 5.594, "c": 10.817}, "sites": [["Cd", "2a", 0, 0, 0], ["Zn", "2c", 0, 0.5, 0.25], ["Ge", "2b", 0, 0, 0.5], ["Ge", "2d", 0, 0.5, 0.75], ["P", "8g", 0.2311, 0.2379, 0.6302]], "relaxed_in": "r²SCAN", "starting_structure": "a calculated one from the Open Quantum Materials Database"}, "ground_state": {"method": "r²SCAN", "program": "dft", "energy_above_hull_meV_per_atom": 12, "magnetic_order": "none"}, "notes_on_the_results": {"notes": ["A separate calculation of its harmonic spectrum, by frozen waves, found no imaginary mode at its own wavevectors."]}, "run_times": {"this_property": ["r²SCAN relaxation in a fixed cell, 5 runs (8 atoms, 245 k-points): from 7 s (1 step) to 11 s (3 steps) on 16 vCPUs (AMD EPYC), summing to 50 s.", "r²SCAN DFPT Γ-point phonons with their ground state, 3 runs (8 atoms, 128 k-points): 19 to 20 s each on 16 vCPUs (AMD EPYC), summing to 59 s.", "Together these used 29 vCPU-minutes."]}}